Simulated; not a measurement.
{"formula": "K2TeCl6", "space_group": "Fm-3m", "property": "orbital make-up of the electronic states", "method": {"name": "r²SCAN+rVV10, with Löwdin's projections of the states", "program": "our DFT code", "known_error": "In our tests on 61 crystals, our DFT code and VASP agreed within 0.05 eV on a centre and 1 point on a share nine times in ten, but another choice of orbitals often changes a share by 10 to 60% of itself, and typically moves a centre by 0.1 eV, or by 0.3 for an early metal's d and 0.7 for a metal's p."}, "notes": ["Our DFT code projects the states on free atoms' orbitals, made orthogonal by Löwdin's method, and our own script averages over energy, so counts and shares are approximate.", "A shell's centre is the mean energy of the middle 80% of its filled states, over all its element's atoms, and its marks are the means around their 10% and 90% points. Its count includes its share of the bonds, so a formally empty shell has one too.", "Energies are from the valence-band top, and states are counted down to −17 eV. A shell may have gaps between its marks, so its centre is a mean and needn't be a level. Weight in a distant band can pull a mark far out, and the centre too.", "The shares of the highest filled and the lowest empty state are means over any states that are degenerate with them. Those within 0.3 eV can differ, since a flatter band nearby can outweigh that state.", "The rest of the states lies in shells that aren't named, such as most elements' outer s, or in no orbital, as between the atoms. Most metals' empty p shells aren't projected on, so their neighbours' counts and shares take in part of that weight.", "These states are calculated without spin–orbit coupling, which would split Te 5p.", "The remaining notes are on the crystal's structure and ground state.", "A real form can lie above another if it is made at high pressure or temperature. DFT can also misrank two forms, as r²SCAN puts rutile above anatase, and hcp Co above bcc.", "The gap of a halide in r²SCAN+rVV10 is typically 25 to 35% too narrow, by our tests."], "values": {"filled_shells": {"K 3p": {"electrons_per_atom": 6.0, "centre_eV": -12.73, "lower_mark_eV": -12.8, "upper_mark_eV": -12.7}, "Te 5s": {"electrons_per_atom": 2.0, "centre_eV": -10.57, "lower_mark_eV": -16.1, "upper_mark_eV": -0.3}, "Te 5p": {"electrons_per_atom": 2.6, "centre_eV": null, "lower_mark_eV": null, "upper_mark_eV": -4.7}, "Cl 3p": {"electrons_per_atom": 5.5, "centre_eV": -2.33, "lower_mark_eV": -4.4, "upper_mark_eV": -1.2}}, "shares_within_0.3_eV_of_the_valence_band_top_percent": {"Cl 3p": 81, "Te 5s": 18, "the rest": 1}, "shares_within_0.3_eV_of_the_conduction_band_bottom_percent": {"Te 5p": 55, "Cl 3p": 35, "the rest": 10}, "shares_of_the_highest_filled_state_percent": {"Cl 3p": 81, "Te 5s": 18, "the rest": 1}, "shares_of_the_lowest_empty_state_percent": {"Te 5p": 57, "Cl 3p": 33, "the rest": 11}}, "structure": {"cell": {"a": 10.033}, "sites": [["K", "8c", 0.25, 0.25, 0.25], ["Te", "4a", 0, 0, 0], ["Cl", "24e", 0.2528, 0, 0]], "relaxed_in": "r²SCAN+rVV10", "starting_structure": "a calculated one from the Materials Project"}, "ground_state": {"method": "r²SCAN+rVV10", "program": "our DFT code", "energy_above_hull_meV_per_atom": 15, "magnetic_order": "none"}, "notes_on_the_results": {"notes": ["Part of Te 5p lies far down, among the s bands, which pull its lower mark down to −14.9 eV, and can pull its centre too, which comes out at −6.18 eV, so neither is given as a value.", "The highest energy at which K 3p holds most of the states is −12.68 eV, and the next band begins 1.75 eV above that.", "The remaining notes are on the crystal's structure and ground state.", "The crystal lies 15 meV per atom above another structure of this formula, one built by analogy with a form of K₂TeBr₆, in space group P2_1/c."]}, "run_times": {"this_property": ["Our DFT code, r²SCAN+rVV10 single point with density of states (9 atoms, 5×5×5 k-mesh, 10×10×10 k-mesh for the density of states): 8 s on 16 vCPUs (AMD EPYC)."]}}